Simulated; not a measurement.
{"formula": "Ca3Rh4Sn2", "space_group": "C2/m", "property": "optical response and colour of a metal", "method": {"name": "r²SCAN", "program": "dft", "known_error": "In our tests on 21 metals, its reflectance near 633 nm missed the measured one by 4 percentage points in the median, but by 19 to 28 in copper, TiN and AuAl₂, and in an earlier test by 38 in VN."}, "notes": ["The spectrum is that of independent particles, without local fields or spin–orbit coupling. The free electrons' damping isn't calculated, but taken as 0.1 eV. The transitions between bands are smeared by 0.1 eV, and their lifetimes, which would smooth peaks and dips, are left out.", "A reflectance is a flat surface's at normal incidence, and the colour is that of its mirror reflection in daylight. They and ε are means over polarisations. The film is free-standing and has that mean ε, and the sunlight is AM1.5G. The sphere is far smaller than the wavelength, and a value for a range is a mean over photon energy.", "The lowest plasmon is taken as the first energy at which ε₁ rises through zero with an ε₂ under 2, or under 5 if that zero is sharp. The strongest peak of energy loss can lie far higher. Over 8 eV ε₁ often grazes zero, so the plasmon can be many eV wide, and another zero could have counted. Its energy hasn't been tested against measurement."], "structure": {"cell": {"a": 10.529, "b": 4.345, "c": 8.705, "beta": 98.22}, "sites": [["Ca", "2a", 0, 0, 0], ["Ca", "4i", 0.3707, 0, 0.6196], ["Rh", "4i", 0.0795, 0, 0.6283], ["Rh", "4i", 0.2676, 0, 0.915], ["Sn", "4i", 0.3264, 0, 0.2262]], "relaxed_in": "r²SCAN", "starting_structure": "a calculated one from the Alexandria database"}, "values": {"unscreened_plasma_energy_of_free_electrons_eV": 3.51, "least_unscreened_plasma_energy_over_polarisations_eV": 2.26, "polarisation_of_plasmon_and_onset": "in the direction in which the crystal conducts best", "lowest_plasmon_eV": 11.03, "interband_onset_eV": null, "reflectance_percent": {"450 nm": 50, "550 nm": 53, "633 nm": 55, "650 nm": 55}, "permittivity_at_633_nm": {"ε1": -2.9, "ε2": 14}, "interband_ε2": {"0.5 eV": 58, "0.75 eV": 28, "1 eV": 25, "1.25 eV": 21, "1.5 eV": 18, "2 eV": 14, "3 eV": 11, "5 eV": 4.4}, "plasmonic_quality_−ε1/ε2_at_633_nm": 0.2, "colour_CIELAB": {"L*": 78, "a*": 1, "b*": 3, "C*": 3}, "sunlight_absorbed_by_an_opaque_piece_percent": 44, "daylight_through_a_10_nm_film_percent": 33, "width_of_hyperbolic_range_eV": 0.0, "absorption_of_a_small_sphere_in_water_um2_per_um3": {"400 to 700 nm": 19, "700 to 1350 nm": 5.7}, "mean_interband_ε2_from_800_to_2500_nm": 27}, "ground_state": {"method": "r²SCAN", "program": "dft", "energy_above_hull_meV_per_atom": 86, "magnetic_order": "none"}, "notes_on_the_results": {"notes": ["The free electrons' plasma energy is 3.51 eV (4.7 along b, 3.1 at 33° from c and 2.3 at 25° from a). The plasmon is given for light polarised in the direction in which the crystal conducts best. That polarisation's ε₁ first rises through zero at 7.40 eV, but with an ε₂ of 2.6 that is too damped to count as a plasmon. With such a loss a zero counts only if its width is under a fifth of its energy, and this one's width is 2.96 eV. The lowest zero that is sharp, or has little loss, is the plasmon at 11.03 eV.", "For light polarised in the direction in which the crystal conducts best, the ε₂ of the transitions between bands is already over 1 at 0.3 eV, the lowest energy that is looked at, so no onset is given. A clear window, in which it stays under 1 just above the plasmon, is looked for only where the plasmon lies under 5 eV.", "At 633 nm, by axis, ε is −9.8 + 14i along b, −7.5 + 18i at 31° from c and 8.6 + 11i at 23° from a. Depending on the polarisation, the reflectance runs from 38 to 65%, a contrast of 28 points by the unrounded values.", "The absorption of a small sphere of it in water has no strong, clear peak between 0.5 and 5 eV, but rises to 80 μm² per μm³ by 5 eV. The sphere's plasmon needs ε₁ near −3.5 and a small ε₂.", "From 4.71 eV to 7.39 eV, ε₁ is negative for one polarisation and positive for another, and that is the widest of several such stretches. But to count as hyperbolic it has to be larger in size than ε₂ in both, and no such range is 0.05 eV wide. Within that stretch it comes nearest at 7.00 eV, where ε is −0.74 + 2.9i along b and 0.90 + 3.5i at 19° from a."]}, "run_times": {"this_property": ["r²SCAN single point with independent-particle optics (9 atoms, 300 k-points, 156 bands, k·p interpolation between the k-points): 2.8 min on 4 vCPUs (AMD EPYC)."]}}